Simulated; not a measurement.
{"formula": "Y4Cu6MnS10", "space_group": "P-1", "property": "band gap and magnetic moments under pressure", "method": {"name": "r²SCAN, from cells of slightly less and more volume with the shape and atoms relaxed, at 0 K", "program": "dft", "known_error": "In our tests of r²SCAN on nine mostly stiff crystals without moments, the gap's dE/d ln V was on average 1.0 eV from the measured one and its dE/dP 7 meV per GPa, though a soft crystal's error per GPa can be many times that, and those tests say nothing of a magnet's slopes."}, "notes": ["The remaining notes are on the crystal's structure and ground state.", "r²SCAN can choose the wrong magnetic order, or give one to a crystal that really has none."], "caution": "Some of these results are doubtful; see the notes after them.", "structure": {"cell": {"a": 6.428, "b": 7.026, "c": 8.669, "alpha": 83.98, "beta": 74.39, "gamma": 89.97}, "sites": [["Y", "2i", 0.2252, 0.4301, 0.6668], ["Y", "2i", 0.4293, 0.0866, 0.257], ["Cu", "2i", 0.0687, 0.842, 0.5497], ["Cu", "2i", 0.1494, 0.3949, 0.0727], ["Cu", "2i", 0.2785, 0.6939, 0.1546], ["Mn", "1a", 0, 0, 0], ["S", "2i", 0.0293, 0.9075, 0.283], ["S", "2i", 0.1773, 0.4055, 0.3344], ["S", "2i", 0.2093, 0.6879, 0.9035], ["S", "2i", 0.3676, 0.198, 0.9174], ["S", "2i", 0.4276, 0.7711, 0.5006]], "relaxed_in": "r²SCAN", "starting_structure": "a guess, made by putting other elements into another crystal's structure, and relaxing or resizing it with learned potentials"}, "values": {"gap_slope_with_pressure_meV_per_GPa": -0.5, "gap_slope_with_log_volume_eV": 0.04, "least_direct_gap_slope_with_log_volume_eV": 0.63, "log_moment_slope_with_log_volume": 0.05, "hydrostatic_bulk_modulus_GPa": 88.7}, "ground_state": {"method": "r²SCAN", "program": "dft", "energy_above_hull_meV_per_atom": 24, "band_gap_eV": 1.7, "magnetic_order": "antiferromagnetic"}, "notes_on_the_results": {"notes": ["With 2% less and more volume (steps of 0.02 in ln V), and the shape and atoms relaxed, in the same magnetic order, the pressure changes by +1.85 and −1.69 GPa, which is a bulk modulus of 88.7 GPa. Each 1% of volume changes a by 0.39%, b by 0.24% and c by 0.37%, and the angles too.", "The r²SCAN gap changes by −3 meV when squeezed and by −1 meV when stretched, so dE/d ln V is 0.04 eV and dE/dP is −0.5 meV per GPa. The two sides differ, so that slope is rough.", "The least direct gap changes by −14 meV when squeezed and by +11 meV when stretched, so its dE/d ln V is 0.63 eV and its dE/dP is −7.2 meV per GPa.", "The integral of the spin density's size, which is 0.24 μB per atom, changes by −0.11% when squeezed and by +0.11% when stretched, so d ln m/d ln V is 0.05.", "A slope of under 1 eV in the volume is within the method's error, so even its sign is unsure.", "The remaining notes are on the crystal's structure and ground state.", "Without a U, the gap in r²SCAN of a compound with moments on an open d shell can be several times too narrow."]}, "run_times": {"this_property": ["r²SCAN relaxation in a fixed cell, 11 runs (42 atoms, 60 k-points, spin-polarised): from 3.0 min (2 steps) to 6.0 min (5 steps) on 16 vCPUs (Intel Xeon), summing to 48 min.", "r²SCAN single point with band energies, 3 runs (42 atoms, 60 k-points, spin-polarised): from 2.2 min (bands at 73 k-points) to 5.8 min (bands at 67 k-points) on 16 vCPUs (Intel Xeon), summing to 10 min.", "Together these used 16 vCPU-hours."]}}